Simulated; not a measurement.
{"material": "amorphous SiO₂/largely crystalline HfO₂ with an oxide layer of 75% Ag and 25% C", "family": "dipole layers between amorphous silica and largely crystalline hafnia", "design": {"dopant": "C", "codopant": "Ag", "share": 75}, "added_cations_1e14_per_cm2": {"Ag": 5.44, "C": 1.81}, "method": "Learned potentials made this structure. NEP89 quenched the two films, and PET-MAD relaxed them, and then, with every mass set to 25 u, melted the middle of the stack at 5000 K, held it at 3200 K for 4.5 ps, cooled it to 1400 K in 9 ps and then to 100 K, and relaxed it. r²SCAN at 500 eV (PAW, Γ point, dipole correction) then relaxed it for up to 12 steps, towards 0.12 eV/Å. Atoms tagged 0 stayed where the potentials put them, and those tagged 2 moved as one body. The undoped stacks' and crystalline oxides' values were calculated beforehand in the DFT code, with the same PAW files. A threshold shift is the vacuum step of a blank, which is the same stack with a layer of HfO₂, less this stack's. In trials with C alone, no chain of bonds joined the silica to the hafnia in 12 of 16 cells. The shift of such a cell is that of two separate faces with the oxide between them, and not of a bonded gate stack. About half of the carbon was free CO₂.", "check_against_measurements": "This method missed its check: for six elements, differences between mean shifts were 0.32 V off, where 0.25 was allowed and predicting no change gives 0.44. That supports a large change's direction, and not its size. The other quantities are unchecked. No measured shift was compared for Ag. No measured shift was compared for C.", "limits": "There is no silicon channel, gate metal or fixed charge, and the layer was put at the interface by hand. The potentials have no explicit long-range electrostatics. PET-MAD's energies favour large dipoles more than r²SCAN's do, so it probably exaggerates differences between layers. The slab's free faces can set its gap. The melt's height is fixed by an assumed volume for each oxide, which the added thickness mostly repeats.", "note": "This is one small glass. Its step scatters from glass to glass by 0.6 to 1.2 V, depending on the layer, so only the mean of many is a prediction. A state's shares are as the DFT code divides it among the atoms, and another division would give other shares.", "zero_of_the_shifts": "The blank only adds HfO₂ to HfO₂, which should shift nothing, yet its vacuum step lies 0.26 ± 0.05 V from that of the stack with no layer, for an unknown cause. So the zero of these shifts is unsure by about that much, and those from the blank were mostly more negative than the measured ones.", "threshold_shift_of_all_cells_V": {"mean": -0.906, "standard_error": 0.093, "cells": 125, "mean_from_the_stack_with_no_layer": -0.631}, "r2SCAN": {"vacuum_step_hafnia_less_silica_eV": 0.142, "slab_gap_eV": 2.244, "highest_filled_state_shares": {"O": 0.45, "Si": 0.0, "Hf": 0.03, "Ag": 0.52, "C": 0.0}, "lowest_empty_state_shares": {"O": 0.52, "Si": 0.07, "Hf": 0.04, "Ag": 0.36, "C": 0.02}, "threshold_shift_V": -1.169, "largest_force_left_eV_per_angstrom": 1.363, "dopants": {"Ag": {"effective_coordination_number": 3.75, "oxygen_bond_angstrom": 2.359, "share_of_its_oxygens_on_Si": 0.19, "share_of_its_oxygens_on_Hf": 0.76}, "C": {"effective_coordination_number": 2.48, "oxygen_bond_angstrom": 1.234, "share_of_its_oxygens_on_Si": 0.0, "share_of_its_oxygens_on_Hf": 0.4}}, "Si_O_Si_bridges": 47, "oxygens_on_one_Si": 2, "O_O_bonds": 0}, "structure_from_the_learned_potentials": {"cell_angstrom": [10.5, 10.5, 29.0], "elements": "O Si O Si O O O O O O Si O Si O O O O Si O Si O O O Si O O Si O O O O Si Si Si O O Si O Si O O O O O O O Si Si Si O Si O Si Si O Si O O O O Si O Si Si O O O O O O Si O O Hf O O O O O O O Hf O O Hf O O Hf Hf Hf Hf O O O O O Hf O O O O O Hf O Hf Hf Hf O Hf O Hf Hf O O O Hf O Hf Hf O O O O Hf O O O O O O Hf O O Hf O O Hf O O Hf Hf O O O Ag Ag O O Ag O Ag C O Ag O O O C Ag", "tags": "100011000101101101011011100110011111000111001110001001111000010000000100112112122211122211122211212112212121122112112112212212222112221121122211111111111111111", "positions_angstrom": [[1.061, 3.198, 10.312], [8.499, 0.38, 6.499], [6.005, 5.307, 8.091], [9.253, 5.872, 7.034], [7.287, 2.003, 12.147], [6.92, 3.788, 10.099], [2.183, 1.842, 8.28], [8.112, 10.235, 7.942], [0.698, 2.908, 6.359], [6.058, 9.1, 9.479], [9.8, 2.844, 7.206], [9.481, 5.732, 10.826], [0.99, 1.916, 9.33], [5.594, 0.103, 7.472], [2.834, 3.454, 12.148], [1.019, 0.59, 10.229], [1.512, 9.627, 7.948], [6.458, 8.503, 10.926], [10.091, 1.973, 8.543], [9.227, 7.071, 9.958], [4.36, 3.855, 9.854], [7.318, 10.379, 5.487], [6.997, 0.935, 9.854], [4.077, 4.189, 11.413], [9.222, 0.417, 11.469], [7.854, 5.862, 6.202], [1.434, 7.113, 6.185], [10.108, 3.779, 15.245], [2.596, 8.517, 9.941], [1.994, 0.681, 5.919], [9.397, 4.352, 7.572], [1.452, 8.384, 11.109], [0.319, 0.482, 11.673], [1.233, 3.226, 11.924], [9.531, 6.401, 13.573], [3.93, 5.758, 11.496], [5.011, 2.874, 6.284], [5.503, 6.865, 5.984], [4.252, 7.87, 5.992], [7.827, 7.665, 10.62], [4.023, 6.886, 13.987], [0.947, 9.575, 12.181], [9.069, 6.907, 8.297], [4.816, 9.271, 5.276], [0.065, 7.959, 10.357], [5.438, 3.762, 12.266], [6.983, 3.536, 11.714], [2.5, 8.381, 8.34], [2.096, 2.129, 6.675], [8.59, 2.023, 6.476], [3.899, 7.076, 12.432], [5.71, 4.23, 5.703], [5.738, 3.947, 8.967], [9.462, 5.306, 12.417], [8.047, 4.442, 12.493], [7.641, 0.68, 11.321], [0.266, 4.317, 12.562], [1.685, 7.072, 7.804], [0.053, 6.23, 6.066], [9.991, 10.393, 6.193], [1.025, 9.971, 6.418], [2.655, 0.869, 16.6], [6.66, 10.376, 8.654], [6.28, 5.552, 6.49], [3.852, 8.416, 7.458], [5.303, 1.534, 5.402], [3.381, 3.003, 6.25], [5.571, 2.79, 7.828], [1.128, 8.597, 5.59], [0.792, 1.766, 12.545], [5.718, 0.02, 5.849], [2.946, 6.941, 5.499], [10.24, 8.387, 16.417], [8.32, 9.153, 17.401], [6.465, 9.206, 21.904], [8.247, 5.636, 20.062], [1.076, 10.458, 19.819], [6.463, 3.959, 21.906], [1.393, 6.377, 15.325], [8.216, 3.633, 23.717], [8.215, 8.884, 23.717], [4.713, 5.073, 22.199], [2.336, 7.581, 12.2], [10.225, 2.931, 18.8], [10.04, 6.496, 19.562], [9.964, 9.207, 21.901], [1.222, 1.191, 23.664], [8.214, 10.322, 22.191], [3.287, 6.788, 16.037], [1.278, 4.107, 18.225], [9.882, 6.509, 15.689], [9.967, 1.232, 21.71], [4.716, 1.191, 23.664], [2.961, 3.96, 21.906], [4.809, 5.246, 16.173], [6.83, 10.456, 17.707], [4.715, 10.321, 22.192], [8.16, 5.512, 16.038], [1.212, 3.631, 23.724], [1.34, 7.742, 19.556], [2.458, 8.372, 17.118], [6.464, 6.483, 21.715], [2.964, 7.737, 23.296], [9.251, 1.66, 14.881], [2.964, 2.484, 23.291], [4.607, 4.04, 18.058], [9.964, 2.486, 23.292], [4.973, 7.874, 16.285], [9.983, 1.104, 19.508], [1.21, 8.884, 23.718], [1.214, 5.071, 22.199], [0.881, 9.087, 18.1], [9.525, 8.29, 18.867], [2.967, 1.237, 21.704], [9.868, 0.109, 17.77], [3.061, 6.701, 19.625], [4.71, 3.631, 23.72], [6.291, 6.567, 19.656], [6.508, 6.581, 16.503], [9.967, 3.956, 21.905], [8.207, 1.194, 23.662], [1.183, 5.21, 20.032], [1.22, 6.443, 23.668], [1.213, 10.323, 22.191], [2.935, 3.284, 18.929], [2.969, 6.487, 21.712], [2.963, 9.211, 21.909], [9.964, 6.483, 21.714], [8.216, 6.443, 23.67], [10.418, 5.687, 17.692], [6.349, 0.898, 19.414], [6.462, 1.233, 21.705], [4.715, 8.88, 23.717], [6.465, 7.735, 23.296], [2.929, 5.65, 17.85], [5.953, 2.689, 18.714], [9.964, 7.739, 23.293], [6.295, 5.292, 18.119], [4.81, 10.464, 20.084], [6.462, 2.486, 23.289], [8.216, 5.073, 22.197], [4.714, 6.44, 23.674], [4.003, 2.652, 16.513], [4.647, 5.207, 20.036], [1.206, 8.527, 14.422], [4.495, 9.942, 17.118], [7.136, 7.661, 18.169], [8.217, 0.308, 20.054], [7.333, 8.963, 13.901], [7.806, 8.118, 15.713], [5.062, 4.186, 14.401], [2.815, 2.12, 16.552], [6.929, 9.799, 11.896], [8.221, 3.921, 18.137], [5.198, 7.903, 11.744], [1.782, 2.924, 16.555], [4.674, 7.749, 19.522], [9.686, 2.716, 15.07], [3.098, 1.123, 19.325]]}, "structure_after_r2SCAN": {"cell_angstrom": [10.5, 10.5, 29.0], "elements": "O Si O Si O O O O O O Si O Si O O O O Si O Si O O O Si O O Si O O O O Si Si Si O O Si O Si O O O O O O O Si Si Si O Si O Si Si O Si O O O O Si O Si Si O O O O O O Si O O Hf O O O O O O O Hf O O Hf O O Hf Hf Hf Hf O O O O O Hf O O O O O Hf O Hf Hf Hf O Hf O Hf Hf O O O Hf O Hf Hf O O O O Hf O O O O O O Hf O O Hf O O Hf O O Hf Hf O O O Ag Ag O O Ag O Ag C O Ag O O O C Ag", "tags": "100011000101101101011011100110011111000111001110001001111000010000000100112112122211122211122211212112212121122112112112212212222112221121122211111111111111111", "positions_angstrom": [[1.111, 3.131, 10.329], [8.499, 0.38, 6.499], [6.005, 5.307, 8.091], [9.253, 5.872, 7.034], [7.168, 2.039, 12.136], [6.929, 3.796, 10.067], [2.183, 1.842, 8.28], [8.112, 10.235, 7.942], [0.698, 2.908, 6.359], [6.152, 9.04, 9.422], [9.8, 2.844, 7.206], [9.522, 5.579, 10.661], [0.988, 1.877, 9.332], [5.594, 0.103, 7.472], [2.858, 3.467, 12.143], [0.954, 0.532, 10.192], [1.512, 9.627, 7.948], [6.559, 8.478, 10.881], [10.091, 1.973, 8.543], [9.297, 7.006, 9.949], [4.351, 3.758, 9.804], [7.318, 10.379, 5.487], [6.95, 0.945, 9.844], [4.032, 4.237, 11.319], [9.177, 0.507, 11.47], [7.854, 5.862, 6.202], [1.434, 7.113, 6.185], [9.593, 2.245, 15.518], [2.6, 8.518, 9.935], [1.994, 0.681, 5.919], [9.397, 4.352, 7.572], [1.487, 8.353, 11.146], [0.281, 0.426, 11.654], [1.265, 3.132, 11.946], [9.851, 6.448, 13.225], [3.733, 5.79, 11.103], [5.011, 2.874, 6.284], [5.503, 6.865, 5.984], [4.252, 7.87, 5.992], [7.944, 7.656, 10.634], [4.238, 6.38, 13.617], [0.879, 9.518, 12.152], [9.069, 6.907, 8.297], [4.816, 9.271, 5.276], [0.156, 7.83, 10.358], [5.413, 3.958, 12.179], [6.948, 3.599, 11.692], [2.5, 8.381, 8.34], [2.096, 2.129, 6.675], [8.59, 2.023, 6.476], [3.966, 6.968, 12.196], [5.71, 4.23, 5.703], [5.738, 3.947, 8.967], [9.523, 5.232, 12.274], [8.046, 4.498, 12.421], [7.579, 0.703, 11.33], [0.202, 4.135, 12.554], [1.685, 7.072, 7.804], [0.053, 6.23, 6.066], [9.991, 10.393, 6.193], [1.025, 9.971, 6.418], [2.865, 0.487, 15.868], [6.66, 10.376, 8.654], [6.28, 5.552, 6.49], [3.852, 8.416, 7.458], [5.303, 1.534, 5.402], [3.381, 3.003, 6.25], [5.571, 2.79, 7.828], [1.128, 8.597, 5.59], [0.875, 1.652, 12.535], [5.718, 0.02, 5.849], [2.946, 6.941, 5.499], [10.75, 8.144, 16.048], [8.789, 8.8, 17.01], [6.946, 8.85, 21.469], [8.728, 5.247, 19.625], [1.555, 10.145, 19.407], [6.944, 3.603, 21.47], [1.81, 5.92, 15.003], [8.696, 3.277, 23.281], [8.696, 8.529, 23.282], [5.194, 4.718, 21.764], [2.507, 7.721, 12.24], [10.69, 2.634, 18.461], [10.507, 6.166, 19.144], [10.445, 8.851, 21.465], [1.702, 0.835, 23.228], [8.694, 9.966, 21.755], [3.712, 6.403, 15.628], [1.678, 3.813, 17.753], [10.373, 6.309, 15.259], [10.448, 0.877, 21.274], [5.196, 0.835, 23.228], [3.442, 3.604, 21.471], [5.231, 4.845, 15.788], [7.3, 10.12, 17.295], [5.196, 9.965, 21.756], [8.691, 5.207, 15.475], [1.693, 3.275, 23.288], [1.85, 7.404, 19.112], [2.949, 8.1, 16.62], [6.945, 6.128, 21.279], [3.444, 7.381, 22.86], [9.225, 0.113, 14.608], [3.444, 2.128, 22.856], [5.029, 3.69, 17.609], [10.445, 2.131, 22.856], [5.524, 7.478, 15.618], [10.444, 0.777, 19.104], [1.691, 8.528, 23.282], [1.695, 4.716, 21.763], [1.36, 8.781, 17.737], [10.024, 7.976, 18.484], [3.448, 0.881, 21.268], [10.337, -0.194, 17.372], [3.522, 6.306, 19.216], [5.191, 3.275, 23.284], [6.777, 6.163, 19.198], [7.055, 6.143, 16.053], [10.448, 3.6, 21.469], [8.688, 0.838, 23.226], [1.657, 4.879, 19.591], [1.701, 6.088, 23.232], [1.694, 9.967, 21.755], [3.334, 2.935, 18.439], [3.45, 6.131, 21.276], [3.444, 8.856, 21.474], [10.445, 6.127, 21.278], [8.697, 6.087, 23.234], [10.845, 5.383, 17.298], [6.838, 0.554, 19.004], [6.943, 0.878, 21.27], [5.196, 8.525, 23.282], [6.946, 7.379, 22.86], [3.36, 5.298, 17.437], [6.406, 2.349, 18.287], [10.445, 7.383, 22.858], [6.781, 4.886, 17.679], [5.299, 10.072, 19.618], [6.943, 2.13, 22.854], [8.697, 4.717, 21.761], [5.195, 6.084, 23.238], [4.322, 2.18, 16.09], [5.115, 4.829, 19.587], [1.909, 9.112, 14.665], [4.964, 9.213, 17.222], [7.634, 7.267, 17.758], [8.694, -0.09, 19.625], [6.816, 8.697, 13.995], [8.31, 7.774, 15.361], [4.848, 3.254, 14.215], [3.079, 1.722, 16.008], [6.895, 9.797, 11.855], [8.538, 3.133, 18.262], [5.301, 7.778, 11.602], [2.118, 2.602, 16.079], [5.136, 7.344, 18.963], [9.421, 1.177, 15.083], [3.618, 0.819, 18.864]]}, "run_times": ["melt and quench of 2 cells with the learned potential PET-MAD, 64 runs (159 atoms): 2,135 to 7,452 s each on 4 vCPUs (AMD EPYC, Intel Xeon).", "r²SCAN relaxation, 126 runs (159 atoms): 114 to 886 s each on 16 vCPUs (AMD EPYC, Intel Xeon).", "HSE06 single point, 4 runs (159 atoms): 567 to 666 s each on 16 vCPUs (AMD EPYC, Intel Xeon)."]}